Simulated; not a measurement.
{"formula": "Sc2IrAl3", "space_group": "P6_3/mmc", "property": "magnetic moments under pressure", "method": {"name": "r²SCAN, from cells of slightly less and more volume with the shape and atoms relaxed, at 0 K", "program": "dft", "known_error": "In our tests of r²SCAN on three strongly magnetic metals, the net moment's fall with pressure was within 12% of the measured one in two of them, but three times too small in YFe₂, and in 29 crystals whose d ln m/d ln V was 1 or more, another meta-GGA found no magnetic order in half, and typically differed by a factor of two in the rest."}, "notes": ["The values leave out spin–orbit coupling."], "caution": "The crystal's structure or ground state is in some doubt; see the notes after the results.", "values": {"log_moment_slope_with_log_volume": 1.07, "hydrostatic_bulk_modulus_GPa": 129}, "structure": {"cell": {"a": 5.286, "c": 8.45}, "sites": [["Sc", "4f", "1/3", "2/3", 0.0564], ["Ir", "2a", 0, 0, 0], ["Al", "6h", 0.8339, 0.6678, 0.25]], "relaxed_in": "r²SCAN", "starting_structure": "a calculated one from the Open Quantum Materials Database"}, "ground_state": {"method": "r²SCAN", "program": "dft", "energy_above_hull_meV_per_atom": 0, "magnetic_order": "ferromagnetic", "kind_of_order_is_decided_in_this_method": false}, "notes_on_the_results": {"notes": ["With 2% less and more volume (steps of 0.02 in ln V), and the shape and atoms relaxed, in the same magnetic order, the pressure changes by +2.69 and −2.47 GPa, which is a bulk modulus of 129 GPa. Each 1% of volume changes a by 0.37% and c by 0.26%.", "The integral of the spin density's size, which is 0.07 μB per atom, changes by −2.10% when squeezed and by +2.20% when stretched, so d ln m/d ln V is 1.07. The net moment changes by −0.001 and +0.002 μB per formula unit.", "The remaining notes are on the crystal's structure and ground state.", "The magnetic order is undecided, since the lowest states are too close to rank with confidence. DFT often gives a metal weak moments that the real one lacks, so this one's may not be real."]}, "run_times": {"this_property": ["r²SCAN relaxation in a fixed cell, 5 runs (12 atoms, 600 k-points, spin-polarised): from 16 s (1 step) to 27 s (3 steps) on 16 vCPUs (AMD EPYC), summing to 1.7 min."]}}